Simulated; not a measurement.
{"formula": "Ca2MgPd4Si3", "space_group": "P-4m2", "property": "relaxed structure and formation energy", "method": {"name": "r²SCAN", "program": "dft", "known_error": "On alloys and other crystals with few anions or none in our tests, it missed measured formation enthalpies by 0.05 eV per atom and volumes by 1.5% on average. Its competing phases and elements may have used any of our builds. Put on one zero, their energies agreed within 0.13 meV per atom in nine of ten, but about one magnetic run in fifty ended in another state."}, "notes": ["A learned potential took the relaxation's first steps, and DFT finished it. No distortion of lower symmetry was looked for, except any that an order of spins or orbitals brings, so the crystal may be unstable against one.", "The hull is built from a list of measured and predicted phases of these elements, in the same method. Most of those were relaxed by a learned potential and then loosely by DFT, which in a few left the potential's cell as it was.", "In our tests the cohesive energies of 22 transition metals missed by 0.4 eV per atom on average, and a compound carries its elements' errors in proportion.", "The states at the Fermi level are averaged over about 0.1 eV.", "A label such as Pd1 counts that element's sites, in the structure's order.", "Our list of phases has no other structure of this formula, so none was compared."], "structure": {"cell": {"a": 4.207, "c": 10.225}, "sites": [["Ca", "2g", 0, 0.5, 0.2571], ["Mg", "1a", 0, 0, 0], ["Pd", "1c", 0.5, 0.5, 0.5], ["Pd", "1d", 0, 0, 0.5], ["Pd", "2g", 0, 0.5, 0.8567], ["Si", "1b", 0.5, 0.5, 0], ["Si", "2g", 0, 0.5, 0.6236]], "relaxed_in": "r²SCAN", "before_relaxation": {"source": "a calculated one from the Alexandria database", "space_group": "P-4m2", "cell": {"a": 4.197, "c": 10.456}, "sites": [["Ca", "2g", 0, 0.5, 0.2576], ["Mg", "1a", 0, 0, 0], ["Pd", "1c", 0.5, 0.5, 0.5], ["Pd", "1d", 0, 0, 0.5], ["Pd", "2g", 0, 0.5, 0.8553], ["Si", "1b", 0.5, 0.5, 0], ["Si", "2g", 0, 0.5, 0.6252]]}}, "values": {"formation_energy_eV_per_atom": -0.766, "energy_above_hull_meV_per_atom": 39, "cohesive_energy_eV_per_atom": 4.39, "band_gap_eV": 0.0, "states_at_fermi_level_per_eV_per_atom": 0.5, "unenhanced_sommerfeld_coefficient_mJ_per_K2_per_mol_of_atoms": 1.17, "density_g_per_cm3": 5.64, "volume_Å3_per_atom": 18.09, "magnetic_order": "none", "dimensions_of_bonding": 3, "is_polar": false, "nearest_neighbours_Å": {"Pd–Si": 2.38, "Mg–Pd": 2.56, "Ca–Pd": 3.19}, "neighbours": {"Ca": "8 Pd (4 at 3.19 and 4 at 3.25 Å), 6 Si (4 at 3.21 and 2 at 3.37 Å) and 2 Mg at 3.37 Å [1 more Si at 3.75 Å]", "Mg": "4 Pd at 2.56 Å, 4 Si at 2.97 Å and 4 Ca at 3.37 Å [distorted cuboctahedron]", "Pd1 and Pd2": "4 Si at 2.45 Å, 4 Pd at 2.97 Å and 4 Ca at 3.25 Å", "Pd3": "3 Si (1 at 2.38 and 2 at 2.56 Å), 2 Mg at 2.56 Å and 4 Ca at 3.19 Å", "Si1": "4 Pd at 2.56 Å, 4 Mg at 2.97 Å and 4 Ca at 3.37 Å [distorted cuboctahedron]", "Si2": "5 Pd (1 at 2.38 and 4 at 2.45 Å) and 4 Ca at 3.21 Å [1 more Ca at 3.75 Å]"}, "shortest_distances_of_other_pairs_Å": {"Si–Si": 3.9}, "lowest_mixture_of_other_formulas": [{"formula": "Ca5Pd6Si6", "space_group": "Im-3m", "share_of_atoms": 0.425, "formation_energy_eV_per_atom": -0.836, "structure_is_by_analogy": true}, {"formula": "CaPd2Si2", "space_group": "I4/mmm", "share_of_atoms": 0.375, "formation_energy_eV_per_atom": -0.815, "structure_is_from": "the Materials Project"}, {"formula": "MgPd", "space_group": "Pm-3m", "share_of_atoms": 0.2, "formation_energy_eV_per_atom": -0.717, "structure_is_from": "the Materials Project"}], "energy_above_that_mixture_meV_per_atom": 39}, "notes_on_the_results": {"notes": ["The formation energy is relative to fcc Ca, hcp Mg, fcc Pd (ferromagnetic in r²SCAN, unlike the real metal; the moments lower that metal by about 10 meV per Pd atom) and diamond Si.", "No lower state came from starting with parallel spins."]}, "run_times": {"relaxation_and_ground_state": ["The learned potential PET-MAD, first guess at the structure, which DFT may not use (10 atoms): 17 s on 4 vCPUs (AMD EPYC).", "r²SCAN single point, 5 runs (10 atoms): from 10 s (196 k-points, light settings) to 21 s (486 k-points) on 4 vCPUs (AMD EPYC), summing to 83 s.", "r²SCAN relaxation (10 atoms, 200 k-points, 6 steps): 27 s on 4 vCPUs (AMD EPYC).", "r²SCAN relaxation (10 atoms, 486 k-points, 4 steps): 13 s on 16 vCPUs (AMD EPYC).", "r²SCAN single point with band energies (10 atoms, 256 k-points, bands at 126 k-points): 14 s on 16 vCPUs (AMD EPYC).", "Together these used 16 vCPU-minutes."]}}